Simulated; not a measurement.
{"material": "amorphous Ta₀.₇Si₀.₃O₁.₄₃N₀.₆₁ on InAlAs₂", "family": "amorphous insulators on silicon, germanium and other cubic channels", "design": {"channel": "InAlAs2", "host": "Ta", "guest": "Si", "share": 0.3, "nitrogen": 0.3}, "what": "one cell of amorphous Ta₀.₇Si₀.₃O₁.₄₃N₀.₆₁", "formula": "Ta24N20O50Si10", "method": "Quenched from the melt with the learned potential PET-MAD, which also gave the vibrations, and relaxed with its cell in r²SCAN (our DFT code). The gap with vibrations is from one snapshot, so its difference from the gap at rest is noisy. A gap is at Γ. It passes over one filled level for every 20 anions, and up to as many empty ones that are spread over fewer than ten atoms. The optical permittivity is from r²SCAN in VASP.", "check_against_measurements": {"summary": "This method failed its check, against internal photoemission from one group on 12 channels and photoemission from seven groups on silicon. Between channels, a change in the insulator's conduction edge over the channel's valence edge was 0.68 eV off (root mean square), where 0.5 was allowed and predicting no change gives 0.70. A change of insulator was 0.69 eV off for electrons, against 0.64, and 0.87 for holes, against 0.92. Without silica, both were about twice as far off as predicting no change. Against internal photoemission, the conduction edges of insulators other than silica lay 0.5 eV too low on silicon, on average, and 0.5 eV too high on germanium. Barriers for holes were 0.7 eV too high on average, and Al₂O₃'s and HfO₂'s on silicon 0.9 to 2.3 eV too high. Nine of the alloy channels weren't compared, SiGe among them. The channel's gap, which the barrier for electrons subtracts, is unchecked, as are the density, the permittivity and the bonds.", "properties": {}}, "caveats": ["By our own rule, a cell is partly crystallised if its cations' strongest Bragg peak is over half a perfect crystal's. Glassy ones have 0.15 to 0.4 of it, and some lie between.", "The hybrid's gaps of these glasses can miss those of real films by about 2 eV either way. Silica's is 9.9 eV against a measured 8.9 (Afanas'ev and Stesmans, 2000)."], "quench_ps": 13.8, "partly_crystallised": false, "density_g_cm3": 6.774, "optical_permittivity_zz": 4.62, "gap_ev": {"r2scan": 3.052, "hse06": 3.895, "dielectric_dependent_pbe0": 4.383, "dielectric_dependent_pbe0_with_vibrations": 4.419}, "cations": {"Si": {"anions_around": 4.0, "median_bond_angstrom": 1.646}, "Ta": {"anions_around": 5.583, "median_bond_angstrom": 1.986}}, "largest_force_left_ev_angstrom": 0.047, "structure_from_learned_potential": {"lattice_angstrom": [[11.25, 0.0, 0.0], [0.0, 11.25, 0.0], [0.0, 0.0, 11.25]], "sites_fractional": [["Si", 0.5546, 0.3968, 0.9455], ["O", 0.7037, 0.9798, 0.4692], ["O", 0.9338, 0.9193, 0.1209], ["Si", 0.9797, 0.4808, 0.8799], ["O", 0.2008, 0.2441, 0.5008], ["N", 0.1064, 0.1116, 0.2977], ["N", 0.6657, 0.6256, 0.7423], ["O", 0.4486, 0.182, 0.4973], ["N", 0.688, 0.966, 0.913], ["O", 0.7449, 0.5902, 0.3267], ["O", 0.9786, 0.3382, 0.8661], ["O", 0.1139, 0.532, 0.8674], ["O", 0.7681, 0.1752, 0.8306], ["N", 0.2343, 0.0312, 0.4772], ["Ta", 0.7055, 0.1199, 0.2191], ["Si", 0.0559, 0.1136, 0.0071], ["O", 0.742, 0.1387, 0.0598], ["O", 0.0761, 0.2517, 0.6683], ["Si", 0.2034, 0.7747, 0.8784], ["Ta", 0.1589, 0.6832, 0.2864], ["O", 0.6777, 0.4067, 0.8699], ["Si", 0.7835, 0.0792, 0.9354], ["Ta", 0.9924, 0.2489, 0.2742], ["O", 0.1428, 0.745, 0.7514], ["N", 0.3721, 0.2794, 0.2568], ["O", 0.5816, 0.6789, 0.9812], ["O", 0.3581, 0.1204, 0.035], ["Ta", 0.512, 0.6608, 0.8152], ["N", 0.9112, 0.0939, 0.6351], ["O", 0.877, 0.8509, 0.3344], ["O", 0.9589, 0.229, 0.4468], ["O", 0.4649, 0.9058, 0.4459], ["Ta", 0.5847, 0.8405, 0.0012], ["Ta", 0.722, 0.4579, 0.7118], ["N", 0.4597, 0.5051, 0.8985], ["Ta", 0.5102, 0.3782, 0.2474], ["N", 0.5621, 0.3742, 0.6514], ["N", 0.1366, 0.5401, 0.178], ["Ta", 0.8335, 0.0944, 0.4851], ["Si", 0.9834, 0.5245, 0.1534], ["O", 0.7047, 0.2062, 0.5139], ["Si", 0.5972, 0.9183, 0.3907], ["Ta", 0.2642, 0.1642, 0.3495], ["Ta", 0.3224, 0.231, 0.898], ["Ta", 0.2581, 0.409, 0.1768], ["O", 0.2505, 0.9153, 0.8741], ["Ta", 0.2963, 0.8892, 0.4106], ["N", 0.1388, 0.8577, 0.2866], ["N", 0.2661, 0.3735, 0.0073], ["Ta", 0.0953, 0.6903, 0.5972], ["Ta", 0.0888, 0.1069, 0.551], ["Ta", 0.7805, 0.7439, 0.2591], ["Ta", 0.9568, 0.7762, 0.0368], ["N", 0.156, 0.1448, 0.898], ["O", 0.3141, 0.6797, 0.8906], ["O", 0.4357, 0.8779, 0.0711], ["O", 0.4153, 0.6025, 0.6813], ["N", 0.3305, 0.0168, 0.2656], ["N", 0.1145, 0.7678, 0.9994], ["O", 0.8361, 0.3347, 0.6729], ["O", 0.9334, 0.0702, 0.931], ["O", 0.5761, 0.3985, 0.0879], ["N", 0.857, 0.1112, 0.29], ["O", 0.7149, 0.8128, 0.1175], ["N", 0.2839, 0.3661, 0.7687], ["O", 0.2113, 0.8007, 0.5299], ["O", 0.7318, 0.8656, 0.7007], ["Ta", 0.915, 0.2213, 0.7554], ["N", 0.5257, 0.8374, 0.8248], ["O", 0.1533, 0.3215, 0.2896], ["O", 0.8796, 0.5399, 0.7882], ["O", 0.9387, 0.4098, 0.2309], ["O", 0.008, 0.2112, 0.1017], ["O", 0.9417, 0.5105, 0.0154], ["O", 0.3908, 0.5036, 0.2003], ["O", 0.639, 0.2578, 0.2643], ["O", 0.1331, 0.0149, 0.6891], ["O", 0.9881, 0.9941, 0.4548], ["O", 0.6406, 0.7908, 0.3467], ["O", 0.5844, 0.0576, 0.698], ["O", 0.0871, 0.6367, 0.4245], ["O", 0.3374, 0.1123, 0.7729], ["Si", 0.2144, 0.0384, 0.8035], ["Ta", 0.5646, 0.2012, 0.6018], ["O", 0.5652, 0.6273, 0.5073], ["N", 0.5566, 0.4421, 0.3985], ["O", 0.1332, 0.0147, 0.0855], ["N", 0.9295, 0.6672, 0.1771], ["Ta", 0.3048, 0.9853, 0.106], ["O", 0.3168, 0.4377, 0.517], ["Ta", 0.2855, 0.4971, 0.8865], ["Ta", 0.008, 0.9628, 0.276], ["Ta", 0.8187, 0.7236, 0.7346], ["Si", 0.6644, 0.5452, 0.4366], ["N", 0.9341, 0.7274, 0.6149], ["O", 0.1134, 0.5176, 0.626], ["O", 0.4874, 0.2715, 0.909], ["O", 0.8749, 0.7657, 0.8883], ["Si", 0.6279, 0.9396, 0.7727], ["O", 0.7501, 0.5015, 0.5448], ["O", 0.3126, 0.713, 0.3271], ["Ta", 0.4684, 0.4924, 0.5605], ["Ta", 0.1945, 0.3736, 0.6232], ["O", 0.5979, 0.001, 0.2672]]}, "structure_after_r2scan": {"lattice_angstrom": [[10.935, -0.049, -0.105], [-0.049, 11.351, 0.254], [-0.105, 0.254, 11.272]], "sites_fractional": [["Si", 0.563, 0.3946, 0.9464], ["O", 0.7112, 0.9764, 0.4757], ["O", 0.9223, 0.9032, 0.1285], ["Si", 0.9763, 0.4777, 0.8856], ["O", 0.2101, 0.2449, 0.5027], ["N", 0.1145, 0.1155, 0.3086], ["N", 0.6628, 0.621, 0.7394], ["O", 0.443, 0.187, 0.484], ["N", 0.6712, 0.9667, 0.9122], ["O", 0.7499, 0.5967, 0.3234], ["O", 0.9765, 0.337, 0.8718], ["O", 0.1111, 0.5337, 0.8696], ["O", 0.7587, 0.1719, 0.813], ["N", 0.248, 0.0313, 0.4804], ["Ta", 0.7059, 0.1275, 0.2129], ["Si", 0.0439, 0.1213, 0.01], ["O", 0.713, 0.1494, 0.0485], ["O", 0.0734, 0.2509, 0.6602], ["Si", 0.2009, 0.7719, 0.875], ["Ta", 0.1621, 0.6868, 0.2827], ["O", 0.6842, 0.3971, 0.8665], ["Si", 0.7575, 0.0867, 0.9306], ["Ta", 0.9984, 0.2477, 0.2715], ["O", 0.1345, 0.7436, 0.749], ["N", 0.391, 0.2841, 0.2514], ["O", 0.5661, 0.6775, 0.9824], ["O", 0.3237, 0.11, 0.0389], ["Ta", 0.5096, 0.6567, 0.8101], ["N", 0.9117, 0.0914, 0.6428], ["O", 0.9003, 0.8418, 0.341], ["O", 0.9565, 0.2257, 0.4433], ["O", 0.4743, 0.8995, 0.4517], ["Ta", 0.5665, 0.836, 0.0015], ["Ta", 0.7336, 0.4469, 0.708], ["N", 0.4632, 0.499, 0.8946], ["Ta", 0.5291, 0.3865, 0.2454], ["N", 0.5624, 0.3689, 0.6482], ["N", 0.146, 0.5426, 0.1816], ["Ta", 0.8374, 0.0945, 0.4939], ["Si", 0.9888, 0.5242, 0.156], ["O", 0.703, 0.2044, 0.514], ["Si", 0.6066, 0.918, 0.3931], ["Ta", 0.2856, 0.1731, 0.3553], ["Ta", 0.322, 0.2265, 0.9121], ["Ta", 0.2684, 0.4134, 0.1729], ["O", 0.2442, 0.9123, 0.8689], ["Ta", 0.301, 0.8922, 0.416], ["N", 0.1622, 0.87, 0.2677], ["N", 0.2647, 0.3707, 0.007], ["Ta", 0.0873, 0.6902, 0.5948], ["Ta", 0.0969, 0.1094, 0.5424], ["Ta", 0.7898, 0.7499, 0.2561], ["Ta", 0.956, 0.7747, 0.0348], ["N", 0.1272, 0.1414, 0.8846], ["O", 0.3118, 0.6742, 0.8863], ["O", 0.4199, 0.8767, 0.0815], ["O", 0.4081, 0.598, 0.6781], ["N", 0.3476, 0.0285, 0.2718], ["N", 0.119, 0.769, 0.0024], ["O", 0.8472, 0.3298, 0.6823], ["O", 0.9126, 0.0816, 0.9406], ["O", 0.5966, 0.403, 0.0858], ["N", 0.8679, 0.106, 0.2705], ["O", 0.7038, 0.8086, 0.116], ["N", 0.2785, 0.3639, 0.7674], ["O", 0.2077, 0.8016, 0.5278], ["O", 0.7258, 0.8672, 0.704], ["Ta", 0.9316, 0.207, 0.772], ["N", 0.5134, 0.8329, 0.8223], ["O", 0.1696, 0.3184, 0.2871], ["O", 0.8787, 0.5393, 0.7892], ["O", 0.9454, 0.4103, 0.2384], ["O", 0.0108, 0.2243, 0.0989], ["O", 0.941, 0.5049, 0.0203], ["O", 0.4057, 0.5076, 0.1897], ["O", 0.661, 0.2657, 0.2708], ["O", 0.1384, 0.0166, 0.682], ["O", 0.9893, 0.996, 0.4551], ["O", 0.6554, 0.7963, 0.3489], ["O", 0.5711, 0.0534, 0.6909], ["O", 0.0804, 0.6472, 0.4181], ["O", 0.3336, 0.1168, 0.7868], ["Si", 0.207, 0.0388, 0.8055], ["Ta", 0.56, 0.2005, 0.5974], ["O", 0.5678, 0.6298, 0.5022], ["N", 0.5626, 0.446, 0.3992], ["O", 0.1082, 0.0218, 0.0996], ["N", 0.9354, 0.664, 0.1759], ["Ta", 0.2852, 0.9699, 0.1341], ["O", 0.3151, 0.4433, 0.5108], ["Ta", 0.2844, 0.4931, 0.8796], ["Ta", 0.0102, 0.9668, 0.2755], ["Ta", 0.8112, 0.7237, 0.7338], ["Si", 0.6697, 0.5503, 0.4354], ["N", 0.9226, 0.726, 0.6078], ["O", 0.1086, 0.519, 0.6238], ["O", 0.4884, 0.2678, 0.9248], ["O", 0.8717, 0.7614, 0.8874], ["Si", 0.6167, 0.9368, 0.771], ["O", 0.7586, 0.5044, 0.545], ["O", 0.3161, 0.7071, 0.3364], ["Ta", 0.4701, 0.4951, 0.5592], ["Ta", 0.1914, 0.3759, 0.6194], ["O", 0.6025, 0.0068, 0.2716]]}, "run_times": ["r²SCAN and HSE06 on the channel's crystal in our DFT code (8 atoms): 322 s on 16 vCPUs (Intel Xeon).", "melt, quench and vibrations of the glass with PET-MAD, 6 runs (104 atoms): 2,142 to 2,829 s each on 4 vCPUs (AMD EPYC).", "r²SCAN relaxation of the glass in our DFT code, 6 runs (104 atoms): 184 to 1,040 s each on 16 vCPUs (AMD EPYC, Intel Xeon).", "levels of the glass in our DFT code, once with HSE06 and twice with dielectric-dependent PBE0, 6 runs (104 atoms): 223 to 390 s each on 16 vCPUs (AMD EPYC, Intel Xeon).", "melt and quench of the insulator on the channel with PET-MAD, 10 runs (242 atoms): 664 to 1,554 s each on 16 vCPUs (AMD EPYC, Intel Xeon).", "r²SCAN relaxation of the stack in our DFT code, 10 runs (242 atoms): 220 to 844 s each on 16 vCPUs (AMD EPYC, Intel Xeon)."]}